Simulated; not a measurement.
{"formula": "K2SrCdSb2", "space_group": "Pmc2_1", "property": "electric field gradients and quadrupole couplings", "method": {"name": "r²SCAN+rVV10", "program": "dft", "known_error": "In our tests on 74 crystals, 83 quadrupole couplings of various elements lay typically 10% from the measured ones, and within 25% four times in five, though small ones can be far off."}, "notes": ["The gradients are for atoms at rest. Vzz is the tensor's principal value of largest size. A coupling is the size of eQVzz/h, for the isotope's tabulated quadrupole moment Q (Stone, IAEA, INDC(NDS)-0833, 2021). A site's number counts its element's sites in the structure's order.", "Spin–orbit coupling is left out, which can move the gradients at and beside Sb. In our tests it moved some heavy elements' by next to nothing, and Bi's in Bi₂Se₃ by over half.", "The remaining notes are on the crystal's structure and ground state.", "Without spin–orbit coupling, a narrow gap in r²SCAN+rVV10 of a compound of Sb, Te, Hg or Tl can be too wide as well as too narrow.", "With spin–orbit coupling a gap in r²SCAN+rVV10 is usually too narrow, so it needn't be nearer the real one than the gap without."], "caution": "Some of these results are doubtful; see the notes after them.", "structure": {"cell": {"a": 4.942, "b": 9.827, "c": 8.185}, "sites": [["K", "2a", 0, 0.1616, 0], ["K", "2b", 0.5, 0.0761, 0.3141], ["Sr", "2a", 0, 0.4544, 0.343], ["Cd", "2b", 0.5, 0.3241, 0.6884], ["Sb", "2a", 0, 0.1844, 0.5904], ["Sb", "2b", 0.5, 0.3898, 0.0576]], "relaxed_in": "r²SCAN+rVV10", "starting_structure": "a calculated one from the Materials Project"}, "values": {"sites": {"K1": {"Vzz_1e21_V_per_m2": -1.74, "asymmetry": 0.66, "isotope": "39K", "quadrupole_coupling_size_MHz": 2.53, "highest_NQR_line_MHz": 1.36}, "K2": {"Vzz_1e21_V_per_m2": 1.68, "asymmetry": 0.32, "isotope": "39K", "quadrupole_coupling_size_MHz": 2.46, "highest_NQR_line_MHz": 1.25}, "Sr": {"Vzz_1e21_V_per_m2": 2.22, "asymmetry": 0.03, "isotope": "87Sr", "quadrupole_coupling_size_MHz": 16.4, "highest_NQR_line_MHz": 2.73}, "Cd": {"Vzz_1e21_V_per_m2": -4.31, "asymmetry": 0.89}, "Sb1": {"Vzz_1e21_V_per_m2": -19.3, "asymmetry": 0.76, "Vzz_axis": "at 88° to its shortest bond (to Cd)", "isotope": "121Sb", "quadrupole_coupling_size_MHz": 253, "highest_NQR_line_MHz": 69.6}, "Sb2": {"Vzz_1e21_V_per_m2": 19.4, "asymmetry": 0.95, "Vzz_axis": "at 29° to its shortest bond (to Cd)", "isotope": "121Sb", "quadrupole_coupling_size_MHz": 255, "highest_NQR_line_MHz": 68.0}}}, "ground_state": {"method": "r²SCAN+rVV10", "program": "dft", "energy_above_hull_meV_per_atom": 0, "magnetic_order": "none"}, "notes_on_the_results": {"notes": ["By Löwdin's projections, Sb1's p orbital along the axis of Vzz holds 1.63 electrons, and the two across it 1.47 each on average; Sb2's p orbital along the axis of Vzz holds 1.38 electrons, and the two across it 1.49 each on average. These counts move charge from anions to cations, so they compare only between sites with like neighbours, and to about 0.03 electron. In our tests an imbalance of under 0.2 electron followed the gradient poorly.", "Where the asymmetry is near 1, Vzz's sign and axis say little."]}, "run_times": {"this_property": ["r²SCAN+rVV10 single point with electric field gradients (12 atoms, 108 k-points): 48 s on 4 vCPUs (AMD EPYC).", "r²SCAN+rVV10 single point (12 atoms, 108 k-points): 57 s on 4 vCPUs (AMD EPYC).", "Together these used 7.0 vCPU-minutes."]}}